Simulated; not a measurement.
{"formula": "CdGeAsP", "space_group": "I2_12_12_1", "property": "point defect", "of": {"defect": "Co on Ge's site"}, "method": {"name": "HSE06 supercell at one k-point, with the atoms held where r²SCAN left them after a search in PBEsol, and corrected for its size", "program": "VASP 6.6.1, with our DFT code for the band gap and the permittivities, and pydefect 0.10.1 for the correction", "known_error": "Twelve levels of V to Ni in five semiconductors, none an oxide or halide, lay 0.2 eV too near the valence band on average and up to 0.75."}, "notes": ["Charges from +3 to −3 were calculated, in a supercell of 48 atoms whose images lie 10.8 Å apart. There, at one mean-value k-point, away from Γ, VASP relaxed 34 defect structures with PBEsol, and then, with r²SCAN, the best at each charge that the defect held. A relaxation stops, often at its first step in the second functional, once it is predicted to gain under 4 meV more in the first or 8 meV in the second, and that gain is counted. One that runs out of steps may have up to 50 meV left. The size correction (after Kumagai and Oba) uses a static permittivity of 14.8 to 14.9 by axis.", "VASP then ran HSE06 on five of the defect's structures and on the perfect cell, with the atoms held. Those are the states that were stable in r²SCAN or might become so, with any other spin that lay lowest in PBEsol but that neither of the two could hold, and the hybrid hasn't tested any other charge. The valence-band top is the perfect cell's highest level, moved by r²SCAN's step from its k-point to the true top, and the gap of 1.1 eV is HSE06's by our DFT code.", "Where Co has a partly filled d or f shell, its levels are less sure, since its structures and spins come from semilocal functionals, and a hybrid too can misplace such a shell.", "Only the nearest neighbours are listed, so longer bonds may be left out."], "caution": "Some of these results are doubtful; see the notes after them.", "values": {"host_band_gap_eV": 1.05, "stable_charges": null, "transition_levels": [{"charges": "0/-2", "above_valence_band_eV": null, "below_conduction_band_eV": null}]}, "structure": {"cell": {"a": 5.821, "b": 5.907, "c": 11.077}, "sites": [["Cd", "4c", 0, 0.25, 0.1162], ["Ge", "4c", 0, 0.25, 0.622], ["As", "4a", 0.2748, 0, 0.25], ["P", "4b", 0.25, 0.5369, 0]], "relaxed_in": "r²SCAN", "starting_structure": "a calculated one from the Materials Project"}, "ground_state": {"method": "r²SCAN", "program": "our DFT code", "energy_above_hull_meV_per_atom": 6, "magnetic_order": "none"}, "notes_on_the_results": {"notes": ["A carrier is widely spread in the hybrid. In so small a cell its exchange with itself and the size correction then make its level too deep, so that isn't settled. In our tests such acceptors came out 0.15 to 0.35 eV deeper than measured.", "As the Fermi level rises through the gap, the defect's charge seems to go from 0 to −2. (0/−2) isn't settled, and came out 0.42 eV above the valence-band top and 0.63 eV below the conduction-band bottom. It takes more than one electron at once, but there the charge −1 lies 0.06 eV higher, so near that a negative U isn't shown. No positive state was found to be stable in the gap (though the crossing (+1/0) lies only 0.30 eV inside the valence band).", "Counting from the valence-band top, the study from r²SCAN's energies, in the same gap, has (+1/0) at 0.25 eV; (0/−1) at 0.66 eV; (−1/−2) at 0.71 eV.", "At a charge of −2, with three unpaired electrons and 89% of the atoms' spin on one Co, it has 2 P at 2.25 Å and 2 As at 2.36 Å, where Ge had 2 P at 2.35 Å and 2 As at 2.43 Å. At a charge of 0, with one unpaired electron and 73% of the atoms' spin on one Co, it has 2 P at 2.19 Å and 2 As at 2.29 Å, where Ge had 2 P at 2.35 Å and 2 As at 2.43 Å.", "At a charge of 0, HSE06 leaves a force of 0.8 eV/Å, net of any in the perfect cell, on an atom, so that state might gain up to some tenths of an eV by relaxing. At a charge of 0 a carrier has a wide orbital, which in so small a cell gains up to 0.11 eV too much by exchange with itself, so it may be bound that much less.", "In r²SCAN another spin lay about as low at a charge of −1. The hybrid may not have been run with that spin, so such a charge may be more stable than it seems here.", "The remaining notes are on the crystal's structure and ground state.", "At its size, the gap in r²SCAN is typically 20 to 40% too narrow, by our tests, and can be under half the real one."]}, "run_times": {"this_property": ["Our DFT code, r²SCAN single point (8 atoms, 48 k-points): 10 s on 4 vCPUs (Intel Xeon Platinum 8259CL).", "Our DFT code, HSE06 single point with band energies (8 atoms, 75 k-points, bands at 3 k-points): 67 s on 16 vCPUs (AMD EPYC).", "Our DFT code, r²SCAN single point with band energies (8 atoms, 5×5×5 k-mesh, bands at 4 k-points): 13 s on 4 vCPUs (Intel Xeon).", "Our DFT code, r²SCAN DFPT Γ-point phonons, permittivity and Born charges with their ground state (8 atoms, 200 k-points, further k-points of its own for the field's response): 2.5 min on 16 vCPUs (AMD EPYC).", "pydefect, finite-size charge corrections, 42 runs: 2 to 3 s each on 4 vCPUs, summing to 87 s.", "Its runs, timed or not, include those on the perfect crystal, and the semilocal search for the defect's structures."]}}